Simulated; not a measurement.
{"formula": "Ag2PbF6", "space_group": "P-1", "property": "magnetic ground state among collinear orders", "method": {"name": "r²SCAN+rVV10", "program": "dft", "known_error": "On insulators without a U in our tests, it told rightly whether a magnet has a net moment or is an antiferromagnet in 124 of 135, missed measured ordered moments by 0.4 μB on average, and gave an order to 9 of 22 that really have none. Its competing phases and elements may have used any of our builds. Put on one zero, their energies agreed within 0.13 meV per atom in nine of ten, but about one magnetic run in fifty ended in another state."}, "notes": ["The moments are spins alone, and a site's is that within a sphere whose radius is about 0.4 of its atom's shortest bond.", "A label such as F2 counts that element's sites, in the structure's order.", "The values with spin–orbit coupling rest on a further run, with no atom moved and the spins started along c. All the others leave it out.", "Without a U, the gap in r²SCAN+rVV10 of a compound with moments on an open d shell can be several times too narrow."], "caution": "Some of these results are doubtful; see the notes after them.", "structure": {"cell": {"a": 4.168, "b": 5.409, "c": 6.709, "alpha": 111.01, "beta": 100.98, "gamma": 93.81}, "sites": [["Ag", "2i", 0.438, 0.2947, 0.6788], ["Pb", "1a", 0, 0, 0], ["F", "2i", 0.0578, 0.7265, 0.3048], ["F", "2i", 0.3365, 0.2569, 0.3565], ["F", "2i", 0.4767, 0.7502, 0.0189]], "relaxed_in": "r²SCAN+rVV10", "starting_structure": "a calculated one from the Alexandria database"}, "values": {"magnetic_order": "antiferromagnetic", "kind_of_order_is_decided_in_this_method": true, "net_moment_μB_per_formula_unit": 0.0, "site_moments_μB": {"Ag": [0.42, -0.42], "F2": [0.08, -0.08], "F3": [0.07, -0.07]}, "with_spin_orbit": {"sizes_of_spin_moments_μB": {"Ag": 0.42}}, "without_it_on_the_same_k_points": {"sizes_of_spin_moments_μB": {"Ag": 0.42}}, "list_of_orders": [{"order": "the ground state's order (spins opposed in none of the Ag–Ag pairs at 3.82 Å, half at 4.00 Å, all at 4.17 Å and none at 6.20 Å)", "energy_meV_per_magnetic_atom": -52}, {"order": "spins opposed in all of the Ag–Ag pairs at 3.82 Å, half at 4.00 Å, all at 4.17 Å and none at 6.20 Å", "energy_meV_per_magnetic_atom": -52}, {"order": "spins opposed in none of the Ag–Ag pairs at 3.82 Å, half at 4.00 Å, all at 4.17 Å and all at 6.20 Å", "energy_meV_per_magnetic_atom": -47}, {"order": "no moments", "energy_meV_per_magnetic_atom": 0}]}, "ground_state": {"method": "r²SCAN+rVV10", "program": "dft", "energy_above_hull_meV_per_atom": 62}, "notes_on_the_results": {"notes": ["By their coarse meshes of k-points, the list's energies can be several meV off.", "The crystal's relaxation began in space group C2/m with 9 atoms in the primitive cell, and didn't keep that symmetry.", "Another structure of this formula, one from Alexandria in space group P2_1/c, lies 18 meV per atom below the crystal.", "Spins are opposed in all of the Ag–Ag pairs at 3.38 Å and in none at 3.89 Å. The spins form alternating (−1 1 1) layers, 2.9 Å apart. The pairs that F bridges at over 140° are Ag–F–Ag at 4.17 Å (170°), all opposed.", "This is the lowest state found from 28 collinear starts. The list's distances and energies, per Ag, are from rougher runs with fewer k-points, on one structure from earlier in the search, far from the final one. With the two compared states relaxed and with the full k-points, this state lies 55 meV per Ag below the state without moments. In the list, the state at 0 is a metal.", "The state without moments gains 23 meV per Ag by a distortion that changes the crystal's symmetry, to which an opposed order led, and the comparison allows for that."]}}